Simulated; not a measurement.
{"formula": "C3H7NO2S", "space_group": "P2_1/c", "property": "effective masses", "method": {"name": "r²SCAN+rVV10 without spin–orbit coupling or phonons, as the bare bands' conductivity masses, averaged over each edge's carriers at 300 K", "program": "The DFT code and BoltzTraP2 26.3.1"}, "notes": ["A carrier's mass is the harmonic mean over directions.", "The distance to the next band is the least at one k-point, among the states within 0.1 eV of the edge.", "Values are capped at 50 mₑ. A heavier mass is only rough, and the interpolation's noise can make it far too light.", "Coordinates of k are in the reciprocal axes of the conventional cell.", "The remaining notes are on the crystal's structure and ground state.", "In a crystal of molecules, the gap in r²SCAN+rVV10 was typically 35 to 45% narrower than by G₀W₀ in our tests."], "values": {"electron_mass_mₑ": 3.6, "electron_masses_by_direction_mₑ": {"along b": 2.4, "at 8° from c": 2.9, "at 8° from the normal to the bc plane": 16}, "electron_density_of_states_mass_mₑ": 4.9, "effective_density_of_conduction_states_at_300_K_per_cm3": 2.7e+20, "conduction_bottom_at": "near k = (0.25, 0, 0.35)", "distance_to_the_next_conduction_band_eV": 0.0, "hole_mass_mₑ": 10, "hole_masses_by_direction_mₑ": {"along c": 4.7, "along b": 16, "normal to the bc plane": "over 50"}, "hole_density_of_states_mass_mₑ": 13, "effective_density_of_valence_states_at_300_K_per_cm3": 1.2e+21, "valence_top_at": "Γ", "distance_to_the_next_valence_band_eV": 0.0}, "structure": {"cell": {"a": 12.453, "b": 4.635, "c": 9.764, "beta": 107.94}, "sites": [["C", "4e", 0.1413, 0.1336, 0.2268], ["C", "4e", 0.1984, 0.5493, 0.8604], ["C", "4e", 0.3096, 0.0965, 0.4391], ["H", "4e", 0.0399, 0.5951, 0.8848], ["H", "4e", 0.1263, 0.1354, 0.5057], ["H", "4e", 0.1438, 0.729, 0.0251], ["H", "4e", 0.2105, 0.732, 0.3272], ["H", "4e", 0.2936, 0.3126, 0.4724], ["H", "4e", 0.3607, 0.1116, 0.3667], ["H", "4e", 0.4698, 0.4058, 0.147], ["O", "4e", 0.0858, 0.153, 0.745], ["O", "4e", 0.1582, 0.0621, 0.1107], ["N", "4e", 0.1225, 0.5609, 0.9513], ["S", "4e", 0.3876, 0.6038, 0.1008]], "relaxed_in": "r²SCAN+rVV10", "starting_structure": "a measured one from the Crystallography Open Database"}, "ground_state": {"method": "r²SCAN+rVV10", "program": "dft", "energy_above_hull_meV_per_atom": 124, "magnetic_order": "none"}, "notes_on_the_results": {"notes": ["Holes, whose edge lies at Γ: 4.73 mₑ along c, 16.0 along b and 56 normal to the bc plane, with a harmonic mean of 10.3. Their density-of-states mass, with all bands and valleys, is 13.1 mₑ. At the edge's own wavevector, the next band lies 0.19 eV lower. Among the states within 0.1 eV of the edge, that vertical distance falls to zero."], "on_the_method": {"known_error": "We have no test on crystals of molecules or on bands as narrow as its electrons' and holes', whose masses depend strongly on the functional, and whose real carriers often hop as small polarons."}}, "run_times": {"this_property": ["r²SCAN+rVV10 single point with band energies, 7 runs (56 atoms, 18 k-points): from 7 s (bands at 1 k-point) to 97 s (bands at 277 k-points) on 16 vCPUs (Intel Xeon), summing to 5.4 min.", "BoltzTraP2, band interpolation and Boltzmann transport (56 atoms, 12 bands, 617 irreducible k-points): 23 s on 4 vCPUs (AMD EPYC).", "Together these used 88 vCPU-minutes."]}}